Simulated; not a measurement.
{"formula": "Co3Ni2Ir3", "space_group": "C2/m", "property": "Mössbauer parameters", "of": {"nucleus": "193Ir"}, "method": {"name": "r²SCAN", "program": "dft", "known_error": "These runs use the DFT code's usual PAW data, as the ground state did."}, "notes": ["The hyperfine field rests on the calculated magnetic order, leaves out its orbital and dipolar parts, which can be as large, and isn't given as a value. It has hardly been tested at this nucleus, and may be several times off.", "Spin–orbit coupling is left out, which can move the gradients at and beside Ir. In our tests it moved some heavy elements' by next to nothing, and Bi's in Bi₂Se₃ by over half.", "The gradients are those of the magnetic state, whose order, uneven filling of the orbitals or slight distortion can give a site a gradient or an asymmetry that the structure's symmetry forbids.", "The remaining notes are on the crystal's structure and ground state.", "r²SCAN puts the magnetic metals Cr, Fe and Co too low in energy beside many of their compounds, so one that has been made can seem unstable, most of all where that element is among its competing phases.", "r²SCAN can give a metal moments that are too large, or that the real one lacks, and can choose the wrong order."], "structure": {"cell": {"a": 16.887, "b": 2.634, "c": 4.432, "beta": 93.43}, "sites": [["Co", "2a", 0, 0, 0], ["Co", "4i", 0.1279, 0, 0.3728], ["Ni", "4i", 0.2507, 0, 0.7416], ["Ir", "2d", 0, 0.5, 0.5], ["Ir", "4i", 0.3719, 0, 0.1223]], "relaxed_in": "r²SCAN", "starting_structure": "a calculated one from the Alexandria database"}, "values": {"sites": {"Ir1": {"isomer_shift_mm_per_s": 0.55, "quadrupole_splitting_mm_per_s": 0.69, "Vzz_1e21_V_per_m2": 4.37, "asymmetry": 0.34, "Vzz_axis": "at 55° to its shortest bond (to Co)", "contact_hyperfine_field_T": null}, "Ir2": {"isomer_shift_mm_per_s": 0.73, "quadrupole_splitting_mm_per_s": -0.77, "Vzz_1e21_V_per_m2": -4.53, "asymmetry": 0.79, "Vzz_axis": "along b (towards a neighbouring Ir)", "contact_hyperfine_field_T": null}}, "mean_isomer_shift_mm_per_s": 0.67}, "ground_state": {"method": "r²SCAN", "program": "dft", "energy_above_hull_meV_per_atom": 84, "magnetic_order": "ferromagnetic"}, "notes_on_the_results": {"notes": ["The parameters are for atoms at rest. Velocities are for the γ ray of 73 keV. The splitting has the sign of eQVzz, for the ground level's tabulated quadrupole moment Q of +751 mb (Stone, IAEA, INDC(NDS)-0833, 2021). A site's number counts its element's sites in the structure's order.", "At Ir1 the calculation gives a contact hyperfine field of −85.8 T, counted as positive along the crystal's net spin moment.", "At Ir2 the calculation gives a contact hyperfine field of −76.6 T, counted as positive along the crystal's net spin moment.", "By Löwdin's projections in the DFT code, Ir1's d orbitals hold 8.03 electrons, and dxy + dx²−y² − (dxz + dyz)/2 − dz² is −0.14, with z along the axis of Vzz; Ir2's d orbitals hold 8.05 electrons, and dxy + dx²−y² − (dxz + dyz)/2 − dz² is +0.10, with z along the axis of Vzz. These counts move charge from anions to cations, so they compare only between sites with like neighbours, and to about 0.03 electron. A positive imbalance makes Vzz more positive, but uneven p orbitals, which aren't counted, often outweigh it.", "The isomer shift is against Ir metal, from the density at the nucleus by a straight line that is fitted to the measured shifts of 7 sites. So few sites make the known error itself unsure, and five of them are complex ions, which we calculated in salts of our own choice."]}, "run_times": {"this_property": ["r²SCAN single point with electric field gradients (8 atoms, 4,480 k-points, spin-polarised): 2.6 min on 16 vCPUs (Intel Xeon).", "r²SCAN single point with electric field gradients on a coarser k-mesh as a check (8 atoms, 1,980 k-points, spin-polarised): 3.3 min on 16 vCPUs (Intel Xeon).", "r²SCAN single point (8 atoms, 960 k-points, spin-polarised): 75 s on 16 vCPUs (AMD EPYC).", "Together these used 1.9 vCPU-hours."]}}